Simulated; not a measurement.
{"formula": "C8H12Cu2O8P2", "space_group": "P2_1/c", "property": "band gap", "method": {"name": "HSE06, without phonons or spin–orbit coupling", "program": "dft", "known_error": "In our tests on nine magnetic oxides of copper, HSE06's gap was always wider than the measured one, by 1.4 eV on average."}, "notes": ["The least direct gap is taken within one spin.", "Excitations within a partly filled d shell can absorb light far below this gap.", "Coordinates of k are in the reciprocal axes of the conventional cell.", "The remaining notes are on the crystal's structure and ground state.", "r²SCAN binds monovalent Cu in oxides too weakly against divalent Cu and the metal, by about 0.1 eV for each Cu atom in our test against measurement. So it makes Cu₂O unstable against CuO and Cu, though the real one is stable.", "r²SCAN+rVV10 can choose the wrong magnetic order, or give one to a crystal that really has none."], "caution": "The crystal's structure or ground state is in some doubt; see the notes after the results.", "structure": {"cell": {"a": 10.708, "b": 7.489, "c": 7.328, "beta": 93.03}, "sites": [["Cu", "4e", 0.0349, 0.1884, 0.0663], ["H", "4e", 0.1786, 0.0739, 0.3057], ["H", "4e", 0.1728, 0.5604, 0.6412], ["H", "4e", 0.3052, 0.0644, 0.8515], ["H", "4e", 0.3149, 0.6697, 0.3324], ["H", "4e", 0.3779, 0.2596, 0.5984], ["H", "4e", 0.4523, 0.6984, 0.6141], ["C", "4e", 0.3029, 0.5462, 0.2536], ["C", "4e", 0.4033, 0.5238, 0.1205], ["C", "4e", 0.4313, 0.1457, 0.5545], ["C", "4e", 0.4728, 0.6691, 0.0636], ["P", "4e", 0.1444, 0.5462, 0.1563], ["O", "4e", 0.0598, 0.506, 0.3146], ["O", "4e", 0.1193, 0.7281, 0.0645], ["O", "4e", 0.1318, 0.1046, 0.5138], ["O", "4e", 0.1884, 0.0663, 0.1718]], "relaxed_in": "r²SCAN+rVV10", "starting_structure": "a measured one from the Crystallography Open Database"}, "values": {"band_gap_eV": 3.0, "gap_type": "between opposite spins", "valence_top_at": "zone-boundary point k = (0.5, 0, 0)", "conduction_bottom_at": "zone-boundary point k = (0.5, 0, −0.5)", "least_direct_gap_eV": 3.03, "least_direct_gap_at": "zone-boundary point k = (0.5, 0, 0)", "sizes_of_the_largest_moments_within_atomic_spheres_μB": {"Cu": 0.77}}, "ground_state": {"method": "r²SCAN+rVV10", "program": "dft", "energy_above_hull_meV_per_atom": 118, "band_gap_eV": 1.36, "magnetic_order": "ferrimagnetic", "kind_of_order_is_decided_in_this_method": false}, "notes_on_the_results": {"notes": ["The valence top is in the majority spin, and the conduction bottom in the other.", "The remaining notes are on the crystal's structure and ground state.", "The magnetic order is undecided, since the lowest states are too close to rank with confidence.", "The gap depends on the order: in r²SCAN+rVV10 and on the same k-points, another state, with opposed spins and no net moment, has a gap that is 0.07 eV wider."]}, "run_times": {"this_property": ["HSE06 single point with band energies (64 atoms, 12 k-points, bands at 6 k-points, spin-polarised): 2.5 min on 16 vCPUs (AMD EPYC)."]}}